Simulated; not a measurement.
{"formula": "AgMgInF6", "space_group": "P4_2nm", "property": "point defect", "of": {"defect": "Mn on Mg's site"}, "method": {"name": "r²SCAN supercell at one k-point, searched from several starting structures in PBEsol, corrected for its size, and set against HSE06's band edges", "program": "VASP 6.6.1, with our DFT code for the band edges and the permittivity, and pydefect 0.10.1 for the correction", "known_error": "Twenty-nine levels of Ti to Cu, nearly all in tetrahedral semiconductors, were 0.2 eV from measured ones on average, but both in gaps of over 3.5 eV were 0.8 too high; formation energies were 0.5 eV off for Schottky and Frenkel pairs, nearly all in halides, and a like calculation of neutral oxygen vacancies was 0.8 eV off."}, "notes": ["Charges from +3 to −1 were calculated, in a supercell of 72 atoms whose images lie 10.1 Å apart. There, at one mean-value k-point, away from Γ, VASP relaxed 29 defect structures with PBEsol, and then, with r²SCAN, the best at each charge that the defect held. A relaxation stops, often at its first step in the second functional, once it is predicted to gain under 4 meV more in the first or 8 meV in the second, and that gain is counted. One that runs out of steps may have up to 50 meV left. The size correction (after Kumagai and Oba) uses a static permittivity of 5.4 to 6.4 by axis.", "Only the nearest neighbours are listed, so longer bonds may be left out.", "The remaining notes are on the crystal's structure and ground state.", "r²SCAN puts Cu's and Ag's filled d levels too high, so such a compound's gap is typically 1 to 2 eV too narrow, and can close."], "caution": "Some of these results are doubtful; see the notes after them.", "values": {"stable_charges": null, "transition_levels": null, "formation_energy_with_fermi_level_at_valence_band_top_eV": null, "formation_energy_with_fermi_level_in_mid_gap_eV": null}, "structure": {"cell": {"a": 5.036, "c": 9.84}, "sites": [["Ag", "2a", 0, 0, 0], ["Mg", "2a", 0, 0, 0.3309], ["In", "2a", 0, 0, 0.6697], ["F", "4c", 0.1721, 0.1721, 0.4954], ["F", "4c", 0.2102, 0.2102, 0.1954], ["F", "4c", 0.2222, 0.2222, 0.8083]], "relaxed_in": "r²SCAN", "starting_structure": "a calculated one from the Alexandria database"}, "ground_state": {"method": "r²SCAN", "program": "our DFT code", "energy_above_hull_meV_per_atom": 39, "magnetic_order": "none"}, "notes_on_the_results": {"notes": ["The band edges are HSE06's, by our DFT code, 3.6 eV apart. Aligned by the mean electrostatic potential, HSE06's valence-band top lies 1.09 eV below r²SCAN's, and its conduction-band bottom 0.49 eV above r²SCAN's, whose gap is 2.03 eV with the supercell's settings. Unless it is said below, a deep level stays put while those edges move, so its depth changes by that edge's shift.", "The defect's levels aren't settled, since at a charge of +2 a run didn't finish or didn't settle.", "The study goes on without counting those runs of the defect, so none of the numbers below is settled. That leaves no calculated state at a charge of +2, though one there may be stable. It may lie far lower, so any formation energy below may be far too high, and any charge beyond those that were calculated is a guess. As the Fermi level rises through the gap, the defect's charge goes from +1 to 0. (+1/0) lies 0.99 eV above the valence-band top and 2.62 eV below the conduction-band bottom.", "At a charge of +1, with four unpaired electrons and 90% of the atoms' spin on one Mn, it has 6 F at 1.91 to 2.06 Å, where Mg had 6 F at 1.99 to 2.03 Å. At a charge of 0, with five unpaired electrons and 96% of the atoms' spin on one Mn, it has 6 F at 2.07 to 2.13 Å, where Mg had 6 F at 1.99 to 2.03 Å.", "Formation energy, not settled: 0.37 eV with the Fermi level in mid-gap (−0.62 eV at the valence-band top and 0.37 eV at the conduction-band bottom), under the conditions of growth that favour the defect most, with chemical potentials, counted from the elements at 0 K, of −4.56 eV for Mn and −6.88 eV for Mg, in equilibrium with solid InF₃ from the Materials Project, solid MgF₂ from the Materials Project, solid Ag₂InF₅ from Alexandria, solid Ag₂F from the Materials Project and solid AgMnF₄ from our own calculations. Where the energy is below zero, the defect would form until it had moved the Fermi level. These energies put the crystal 39 meV per atom above its competing phases of other formulas, so it is taken as level with them, which narrows the chemical potentials' range or fixes them.", "At a charge of +1 the defect can capture an electron from the conduction-band bottom, which frees 2.62 eV. Its luminescence isn't settled, since its levels aren't, so these numbers are only for information. The atoms then move, by 2.3 amu^½ Å in mass-weighted distance, and give 1.10 eV to phonons, so the emission peaks at 1.52 eV. Of that relaxation, 0.45 eV is the correction for the cell's size, mostly for the ions' polarisation beyond it. The motion and its forces are only those within the cell. By the forces that set off that motion, the phonons' mean energy is 58 meV, and so the Huang–Rhys factor is 19. That makes the band 0.60 eV wide at half its height in the cold, and 0.66 eV at 300 K. The two states' parabolas cross 0.53 eV up, which is the classical barrier to capture without light. Any error in HSE06's gap passes into these energies.", "At a charge of +3 and +2 at least one starting structure didn't settle, or rearranged the whole cell, and is left out. Where Mn has a partly filled d or f shell, its levels are less sure, since r²SCAN misplaces such a shell."]}, "run_times": {"this_property": ["Our DFT code, r²SCAN single point (18 atoms, 75 k-points): 11 s on 4 vCPUs (AMD EPYC).", "Our DFT code, HSE06 single point with band energies (18 atoms, 75 k-points, bands at 1 k-point): 77 s on 16 vCPUs (AMD EPYC).", "Our DFT code, r²SCAN single point with band energies (18 atoms, 64 k-points, bands at 4 k-points): 13 s on 4 vCPUs (AMD EPYC).", "Our DFT code, r²SCAN DFPT Γ-point phonons, permittivity and Born charges with their ground state (18 atoms, 64 k-points, further k-points of its own for the field's response): 54 s on 16 vCPUs (AMD EPYC).", "pydefect, finite-size charge corrections, 24 runs: 2 to 3 s each on 4 vCPUs, summing to 52 s.", "Its runs, timed or not, include those on the perfect crystal, and any on an element, but not those behind its hull of competing phases."]}}